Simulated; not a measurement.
{"material": "amorphous B₀.₆Ta₀.₄O₁.₉ on monolayer MoSe₂", "family": "amorphous insulators on monolayer channels", "design": {"channel": "MoSe2", "host": "B", "guest": "Ta", "share": 0.4, "nitrogen": 0}, "what": "one periodic stack of amorphous B₀.₆Ta₀.₄O₁.₉ and monolayer MoSe₂, with two interfaces", "formula": "Mo12Ta18B28H8O91Se24", "method": "A stack is periodic, with one perfect trigonal prismatic sheet of 12 formula units between the two faces of a film of the insulator. The film was melted and quenched alone by the learned potential PET-MAD, with every mass set to 25 u, and four hydrogens on each face, which extra anions balance (two H₂O in an oxide). Restraints kept it within 21 Å, the anions apart, and each hydrogen on an anion near its face. That potential, with D3's dispersion, laid the sheet on the film and set the stack's height. Then r²SCAN+rVV10 relaxed its atoms for up to about eight steps at Γ, and r²SCAN at one other k-point lined up the sheet and the film's middle by the potentials at their atoms. The insulator's edges are medians over 6 cells of the glass alone, which PET-MAD quenched and r²SCAN relaxed. They are from PBE0 with 1/ε∞ of exact exchange, in one snapshot of PET-MAD's zero-point and 300 K vibrations. The sheet is cut from the 2H crystal, as r²SCAN+rVV10 relaxes that. Its edges are the free sheet's in HSE06, each moved as spin–orbit coupling moves r²SCAN's. The code is our DFT code, but for the crystal, the spin–orbit shifts and the glass's ε∞, which are VASP's.", "check_against_measurements": {"summary": "This method failed its check, against 20 barriers for holes by photoemission on MoS₂ and WS₂ of one or more layers. A change of insulator was 1.31 eV off (root mean square), where 0.5 was allowed and predicting no change gives 1.28. The values were 1.0 eV off, and the worst, one each of TiO₂ and ZnO, 2.5 eV. Three changes of channel on silica were 0.95 eV off, against 0.57. Six conduction edges by internal photoemission were from 0.4 eV too low to 1.4 eV too high. These figures are from before hydrogen was tethered to the anions in the melt. The channel's gap, which the barrier for electrons subtracts, is unchecked, as are the density, the permittivity and the bonds.", "properties": {}}, "caveats": ["The barriers rest on the dipoles of the film's faces, which the potential and the assumed amount of hydrogen set, and the standard errors leave that out. The potential feels no long-range field, and nothing keeps a film unpolarised. So a stack's barriers are for the film's middle, between faces whose own can differ by 2 eV. An insulator that is grown on a sheet may meet it quite differently, and its screening of the sheet's gap isn't included.", "A stack has a gap if r²SCAN gives it over 0.3 eV at its one k-point. The others are averaged in, and the mean is unsound if they are the majority.", "By our own rule, a cell is partly crystallised if its cations' strongest Bragg peak is over half a perfect crystal's. Glassy ones have 0.15 to 0.4 of it, and some lie between.", "The hybrid's gaps of these glasses can miss those of real films by about 2 eV either way. Silica's is 9.9 eV against a measured 8.9 (Afanas'ev and Stesmans, 2000).", "The quick quench leaves defects in some films, such as molecules of water, or silicon with under four anions."], "this_stack": {"electron_barrier_ev": 0.804, "hole_barrier_ev": 4.165, "r2scan_gap_at_one_k_point_ev": 1.573}, "mean_of_all_stacks": {"electron_barrier_ev": 1.151, "hole_barrier_ev": 3.82, "percent_with_a_gap": 100.0}, "partly_crystallised": false, "strongest_bragg_peak_of_the_cations": 0.151, "closest_pair_across_without_hydrogen": {"atoms": "Se–O", "angstrom": 2.95}, "hydrogens_on_no_anion": 0, "quench_ps": 13.8, "structure_from_learned_potential": {"lattice_angstrom": [[11.46, 0.0, 0.0], [-5.73, 9.924, 0.0], [0.0, 0.0, 28.146]], "sites_fractional": [["Mo", 0.163, 0.6696, 0.0467], ["Se", 0.8303, 0.3373, 0.9878], ["Se", 0.829, 0.3357, 0.1052], ["Mo", 0.3289, 0.0022, 0.0463], ["Se", 0.9967, 0.6684, 0.9876], ["Se", 0.9966, 0.6704, 0.1053], ["Mo", 0.1613, 0.1685, 0.0466], ["Se", 0.8285, 0.8356, 0.9872], ["Se", 0.8301, 0.8372, 0.1051], ["Mo", 0.3296, 0.5025, 0.0469], ["Se", 0.9962, 0.1699, 0.9873], ["Se", 0.9946, 0.1689, 0.1051], ["Mo", 0.497, 0.8374, 0.047], ["Se", 0.1639, 0.503, 0.988], ["Se", 0.1626, 0.5027, 0.1055], ["Mo", 0.4957, 0.3357, 0.0469], ["Se", 0.1625, 0.0028, 0.9872], ["Se", 0.1604, 0.0005, 0.1043], ["Mo", 0.6638, 0.6701, 0.0467], ["Se", 0.3285, 0.3353, 0.9884], ["Se", 0.3284, 0.3351, 0.1057], ["Mo", 0.8294, 0.0029, 0.046], ["Se", 0.4965, 0.6705, 0.9887], ["Se", 0.4974, 0.6699, 0.1052], ["Mo", 0.6632, 0.1697, 0.0461], ["Se", 0.3301, 0.8358, 0.9878], ["Se", 0.3294, 0.8367, 0.1056], ["Mo", 0.8308, 0.5033, 0.0469], ["Se", 0.4958, 0.1697, 0.9875], ["Se", 0.4958, 0.1687, 0.1052], ["Mo", 0.9951, 0.8349, 0.0458], ["Se", 0.6641, 0.5027, 0.9887], ["Se", 0.6629, 0.5029, 0.1055], ["Mo", 0.996, 0.3361, 0.0466], ["Se", 0.6626, 0.0028, 0.9873], ["Se", 0.6646, 0.0045, 0.105], ["O", 0.9272, 0.7723, 0.3147], ["O", 0.4335, 0.4668, 0.489], ["O", 0.8019, 0.3677, 0.273], ["Ta", 0.7684, 0.6807, 0.6069], ["B", 0.77, 0.9005, 0.3204], ["O", 0.8844, 0.1408, 0.6003], ["O", 0.8722, 0.8493, 0.8357], ["O", 0.879, 0.8334, 0.5683], ["O", 0.1043, 0.0205, 0.7853], ["B", 0.3776, 0.1371, 0.4689], ["O", 0.8293, 0.2275, 0.35], ["Ta", 0.931, 0.0235, 0.8178], ["O", 0.6282, 0.9344, 0.2163], ["B", 0.7311, 0.0164, 0.2505], ["Ta", 0.2798, 0.4145, 0.5369], ["O", 0.2187, 0.3112, 0.6684], ["B", 0.4062, 0.1447, 0.5528], ["O", 0.0854, 0.1745, 0.8411], ["O", 0.6781, 0.0825, 0.7241], ["B", 0.4998, 0.854, 0.2313], ["B", 0.7977, 0.7052, 0.3312], ["O", 0.6017, 0.4889, 0.4095], ["O", 0.6959, 0.9368, 0.2944], ["O", 0.894, 0.9964, 0.3381], ["Ta", 0.4769, 0.5666, 0.8421], ["O", 0.5422, 0.2324, 0.5466], ["O", 0.4595, 0.6395, 0.4041], ["O", 0.7454, 0.1646, 0.8002], ["Ta", 0.9573, 0.1797, 0.355], ["Ta", 0.9409, 0.0089, 0.5953], ["O", 0.3566, 0.7855, 0.7159], ["O", 0.6936, 0.6244, 0.6697], ["B", 0.6786, 0.4742, 0.3747], ["O", 0.8144, 0.0574, 0.857], ["O", 0.3539, 0.1177, 0.5965], ["Ta", 0.2417, 0.3724, 0.3023], ["O", 0.8475, 0.0504, 0.7625], ["Ta", 0.9655, 0.1501, 0.4879], ["O", 0.2323, 0.4616, 0.2478], ["Ta", 0.1105, 0.8997, 0.3092], ["O", 0.0981, 0.1579, 0.213], ["O", 0.0956, 0.9727, 0.2504], ["O", 0.4339, 0.8953, 0.2616], ["O", 0.0105, 0.7837, 0.7763], ["B", 0.695, 0.7006, 0.7067], ["O", 0.5108, 0.2328, 0.4627], ["B", 0.8196, 0.278, 0.2463], ["O", 0.4254, 0.7211, 0.2157], ["O", 0.3187, 0.933, 0.3867], ["O", 0.6157, 0.7697, 0.6979], ["Ta", 0.4026, 0.6545, 0.7205], ["O", 0.8102, 0.5147, 0.7699], ["B", 0.7732, 0.1481, 0.8466], ["O", 0.7289, 0.1469, 0.2598], ["O", 0.9261, 0.3654, 0.6471], ["O", 0.19, 0.796, 0.3061], ["O", 0.8943, 0.2436, 0.5162], ["B", 0.8984, 0.4403, 0.6784], ["O", 0.4524, 0.3059, 0.6764], ["B", 0.7579, 0.098, 0.7615], ["O", 0.4667, 0.6529, 0.7801], ["O", 0.3397, 0.1663, 0.8553], ["O", 0.9333, 0.6961, 0.6321], ["O", 0.3319, 0.4024, 0.8238], ["O", 0.6216, 0.9497, 0.6542], ["O", 0.0406, 0.2173, 0.2851], ["O", 0.2581, 0.0578, 0.6841], ["Ta", 0.5539, 0.5931, 0.4461], ["O", 0.3615, 0.2478, 0.7543], ["O", 0.5937, 0.3624, 0.7453], ["O", 0.0916, 0.0682, 0.6297], ["O", 0.4051, 0.7542, 0.3464], ["O", 0.9595, 0.1473, 0.4199], ["B", 0.4701, 0.3042, 0.7247], ["O", 0.1545, 0.7917, 0.6636], ["B", 0.4147, 0.645, 0.3587], ["O", 0.7494, 0.5743, 0.3434], ["O", 0.1389, 0.9749, 0.371], ["O", 0.3779, 0.5356, 0.3296], ["O", 0.3261, 0.0907, 0.5132], ["O", 0.3886, 0.6059, 0.5503], ["B", 0.526, 0.6811, 0.5488], ["Ta", 0.2949, 0.9219, 0.7006], ["B", 0.7282, 0.4202, 0.7378], ["O", 0.7345, 0.5348, 0.5674], ["Ta", 0.9429, 0.3235, 0.5834], ["Ta", 0.8323, 0.6689, 0.8031], ["O", 0.1365, 0.3385, 0.358], ["O", 0.4807, 0.0312, 0.6823], ["B", 0.5891, 0.2874, 0.5024], ["B", 0.2512, 0.9987, 0.3976], ["O", 0.7957, 0.9636, 0.4902], ["O", 0.3197, 0.2617, 0.2978], ["B", 0.1587, 0.0838, 0.2212], ["O", 0.8647, 0.0518, 0.2332], ["O", 0.4424, 0.6972, 0.8724], ["O", 0.0276, 0.0808, 0.5361], ["O", 0.126, 0.4114, 0.5717], ["O", 0.4899, 0.5081, 0.9053], ["Ta", 0.3878, 0.9037, 0.3262], ["O", 0.2903, 0.0941, 0.4317], ["O", 0.6078, 0.6826, 0.5827], ["B", 0.0239, 0.6856, 0.6596], ["O", 0.7895, 0.8852, 0.6417], ["B", 0.7722, 0.4545, 0.544], ["O", 0.7125, 0.4001, 0.5004], ["B", 0.6783, 0.873, 0.6636], ["O", 0.2414, 0.924, 0.7636], ["B", 0.9929, 0.1399, 0.2428], ["B", 0.1163, 0.9086, 0.7757], ["O", 0.7212, 0.7657, 0.3321], ["Ta", 0.2897, 0.2009, 0.6412], ["O", 0.3117, 0.3152, 0.5791], ["O", 0.6828, 0.358, 0.3707], ["B", 0.5938, 0.0217, 0.6871], ["B", 0.716, 0.8318, 0.4847], ["O", 0.7777, 0.3788, 0.7011], ["O", 0.3204, 0.0517, 0.302], ["O", 0.1505, 0.3063, 0.4895], ["Ta", 0.6751, 0.2448, 0.3203], ["O", 0.7331, 0.7488, 0.4529], ["O", 0.8673, 0.4305, 0.5626], ["O", 0.5254, 0.256, 0.2931], ["O", 0.9939, 0.5724, 0.6846], ["O", 0.5814, 0.7474, 0.5042], ["O", 0.2826, 0.1244, 0.2019], ["O", 0.7573, 0.2194, 0.8819], ["O", 0.2351, 0.4858, 0.7225], ["O", 0.7567, 0.7219, 0.7475], ["O", 0.6442, 0.5918, 0.8257], ["B", 0.3893, 0.1888, 0.2972], ["O", 0.5543, 0.064, 0.3386], ["Ta", 0.261, 0.2111, 0.8125], ["O", 0.8872, 0.6221, 0.8609], ["O", 0.9179, 0.3103, 0.2135], ["O", 0.399, 0.5441, 0.6665], ["B", 0.2779, 0.4387, 0.6838], ["H", 0.9825, 0.4052, 0.2132], ["H", 0.4797, 0.7016, 0.1946], ["H", 0.2942, 0.5555, 0.2384], ["H", 0.3145, 0.063, 0.209], ["H", 0.9136, 0.674, 0.8896], ["H", 0.427, 0.7578, 0.8534], ["H", 0.731, 0.2815, 0.8699], ["H", 0.5328, 0.455, 0.9092]]}, "structure_after_r2scan": {"lattice_angstrom": [[11.46, 0.0, 0.0], [-5.73, 9.924, 0.0], [0.0, 0.0, 28.146]], "sites_fractional": [["Mo", 0.1256, 0.6363, 0.0457], ["Se", 0.7924, 0.303, 0.9863], ["Se", 0.7904, 0.3006, 0.1047], ["Mo", 0.2909, 0.9689, 0.0453], ["Se", 0.9581, 0.6352, 0.9869], ["Se", 0.9588, 0.6364, 0.1048], ["Mo", 0.124, 0.1359, 0.0457], ["Se", 0.7906, 0.8019, 0.9861], ["Se", 0.7917, 0.8036, 0.1047], ["Mo", 0.2912, 0.4689, 0.0459], ["Se", 0.9581, 0.1362, 0.9862], ["Se", 0.9566, 0.135, 0.1046], ["Mo", 0.4581, 0.8034, 0.0457], ["Se", 0.1252, 0.4692, 0.9867], ["Se", 0.1243, 0.469, 0.1049], ["Mo", 0.4572, 0.302, 0.0458], ["Se", 0.124, 0.9694, 0.9863], ["Se", 0.1233, 0.9681, 0.1042], ["Mo", 0.6256, 0.6363, 0.0459], ["Se", 0.2903, 0.3022, 0.9867], ["Se", 0.2908, 0.3026, 0.1047], ["Mo", 0.7911, 0.969, 0.0451], ["Se", 0.4582, 0.6366, 0.9875], ["Se", 0.4589, 0.6363, 0.1045], ["Mo", 0.6248, 0.1358, 0.0448], ["Se", 0.2917, 0.8025, 0.9863], ["Se", 0.2915, 0.8035, 0.1048], ["Mo", 0.7925, 0.4683, 0.0462], ["Se", 0.4574, 0.136, 0.9861], ["Se", 0.4586, 0.1352, 0.1041], ["Mo", 0.9571, 0.8023, 0.0454], ["Se", 0.6275, 0.4691, 0.988], ["Se", 0.6248, 0.4686, 0.105], ["Mo", 0.9577, 0.3021, 0.0457], ["Se", 0.6241, 0.9684, 0.9858], ["Se", 0.6254, 0.9705, 0.104], ["O", 0.9403, 0.7881, 0.3128], ["O", 0.4445, 0.4781, 0.4903], ["O", 0.811, 0.3761, 0.272], ["Ta", 0.7824, 0.6933, 0.6098], ["B", 0.7814, 0.9115, 0.3229], ["O", 0.8892, 0.1488, 0.6016], ["O", 0.8921, 0.8672, 0.8364], ["O", 0.8866, 0.8434, 0.5692], ["O", 0.1208, 0.036, 0.7842], ["B", 0.3844, 0.1555, 0.4665], ["O", 0.8452, 0.2433, 0.3514], ["Ta", 0.9504, 0.0419, 0.8199], ["O", 0.641, 0.942, 0.2185], ["B", 0.7416, 0.0236, 0.253], ["Ta", 0.2887, 0.4252, 0.5383], ["O", 0.2294, 0.3179, 0.6683], ["B", 0.4078, 0.1553, 0.5506], ["O", 0.108, 0.1882, 0.8434], ["O", 0.7197, 0.0859, 0.7123], ["B", 0.5108, 0.8629, 0.2314], ["B", 0.8147, 0.7195, 0.3326], ["O", 0.6187, 0.5063, 0.4104], ["O", 0.7038, 0.9438, 0.2972], ["O", 0.906, 0.0096, 0.3392], ["Ta", 0.4924, 0.5737, 0.8456], ["O", 0.5442, 0.2448, 0.5456], ["O", 0.472, 0.6522, 0.4058], ["O", 0.7092, 0.1192, 0.7943], ["Ta", 0.9715, 0.1929, 0.3566], ["Ta", 0.9484, 0.0186, 0.5967], ["O", 0.3739, 0.7958, 0.7175], ["O", 0.7145, 0.6415, 0.6734], ["B", 0.6955, 0.489, 0.3762], ["O", 0.825, 0.0714, 0.855], ["O", 0.3541, 0.1207, 0.594], ["Ta", 0.2561, 0.3841, 0.3031], ["O", 0.8762, 0.0713, 0.7629], ["Ta", 0.9783, 0.1609, 0.4894], ["O", 0.2439, 0.4733, 0.2495], ["Ta", 0.124, 0.9137, 0.306], ["O", 0.108, 0.1709, 0.2139], ["O", 0.1131, 0.9842, 0.2466], ["O", 0.4464, 0.9046, 0.2626], ["O", 0.028, 0.7981, 0.7774], ["B", 0.7113, 0.7179, 0.71], ["O", 0.518, 0.2521, 0.4617], ["B", 0.8285, 0.2846, 0.2461], ["O", 0.4326, 0.7328, 0.2141], ["O", 0.3272, 0.9483, 0.3857], ["O", 0.6263, 0.7791, 0.6995], ["Ta", 0.4144, 0.6599, 0.7235], ["O", 0.8207, 0.5359, 0.768], ["B", 0.7369, 0.1135, 0.842], ["O", 0.7394, 0.1549, 0.2621], ["O", 0.9339, 0.375, 0.6485], ["O", 0.2022, 0.8085, 0.3062], ["O", 0.9066, 0.2538, 0.517], ["B", 0.9044, 0.4502, 0.6791], ["O", 0.4647, 0.3135, 0.6731], ["B", 0.7689, 0.0923, 0.7568], ["O", 0.4777, 0.6597, 0.7824], ["O", 0.3687, 0.1795, 0.8496], ["O", 0.9513, 0.7143, 0.6329], ["O", 0.3494, 0.4137, 0.8202], ["O", 0.6092, 0.937, 0.6503], ["O", 0.0545, 0.2291, 0.2868], ["O", 0.2737, 0.0635, 0.6828], ["Ta", 0.5659, 0.6051, 0.448], ["O", 0.3687, 0.2592, 0.7499], ["O", 0.6023, 0.3915, 0.7433], ["O", 0.096, 0.0735, 0.6324], ["O", 0.4171, 0.7676, 0.3487], ["O", 0.97, 0.1573, 0.4216], ["B", 0.4803, 0.3204, 0.7218], ["O", 0.1694, 0.7998, 0.6669], ["B", 0.4263, 0.6578, 0.3606], ["O", 0.7737, 0.5907, 0.3461], ["O", 0.1516, 0.9952, 0.3669], ["O", 0.3895, 0.5487, 0.3314], ["O", 0.33, 0.1057, 0.5102], ["O", 0.3992, 0.6159, 0.5526], ["B", 0.537, 0.6883, 0.5516], ["Ta", 0.3128, 0.9306, 0.7031], ["B", 0.7368, 0.4422, 0.7366], ["O", 0.7452, 0.5456, 0.5704], ["Ta", 0.9504, 0.332, 0.585], ["Ta", 0.8498, 0.6874, 0.8059], ["O", 0.1522, 0.348, 0.3595], ["O", 0.5013, 0.0456, 0.6874], ["B", 0.594, 0.3032, 0.5021], ["B", 0.2621, 0.0177, 0.3945], ["O", 0.8076, 0.9733, 0.4935], ["O", 0.3351, 0.2741, 0.2975], ["B", 0.1715, 0.0983, 0.2185], ["O", 0.8762, 0.0596, 0.237], ["O", 0.4694, 0.7081, 0.8767], ["O", 0.0403, 0.0929, 0.5384], ["O", 0.1339, 0.4207, 0.5727], ["O", 0.4838, 0.4866, 0.904], ["Ta", 0.3997, 0.9156, 0.3263], ["O", 0.3006, 0.1143, 0.4283], ["O", 0.6165, 0.6898, 0.5864], ["B", 0.0379, 0.6984, 0.6614], ["O", 0.7951, 0.8929, 0.6421], ["B", 0.7778, 0.4634, 0.5458], ["O", 0.7182, 0.4151, 0.5017], ["B", 0.6788, 0.8735, 0.6623], ["O", 0.2595, 0.9401, 0.7649], ["B", 0.0047, 0.1509, 0.2446], ["B", 0.1324, 0.9234, 0.776], ["O", 0.7361, 0.7776, 0.3357], ["Ta", 0.2972, 0.2044, 0.6414], ["O", 0.3193, 0.3234, 0.5793], ["O", 0.6947, 0.3704, 0.3716], ["B", 0.6077, 0.0249, 0.6841], ["B", 0.7296, 0.8414, 0.4875], ["O", 0.7827, 0.3913, 0.7012], ["O", 0.3356, 0.0638, 0.3004], ["O", 0.1624, 0.3173, 0.4902], ["Ta", 0.6888, 0.257, 0.3209], ["O", 0.746, 0.7604, 0.4547], ["O", 0.8687, 0.4323, 0.5636], ["O", 0.5406, 0.2684, 0.2929], ["O", 0.001, 0.5818, 0.685], ["O", 0.5953, 0.7547, 0.5072], ["O", 0.2948, 0.1439, 0.1982], ["O", 0.674, 0.1462, 0.8758], ["O", 0.244, 0.4929, 0.7222], ["O", 0.7735, 0.7456, 0.7507], ["O", 0.6628, 0.6108, 0.8294], ["B", 0.4043, 0.2011, 0.2963], ["O", 0.5663, 0.0764, 0.3395], ["Ta", 0.2796, 0.224, 0.811], ["O", 0.9073, 0.6372, 0.8604], ["O", 0.924, 0.3123, 0.2127], ["O", 0.4189, 0.5463, 0.6717], ["B", 0.2918, 0.4443, 0.6856], ["H", 0.9858, 0.407, 0.208], ["H", 0.4802, 0.7122, 0.1902], ["H", 0.3035, 0.5661, 0.2384], ["H", 0.3274, 0.0815, 0.2012], ["H", 0.9155, 0.631, 0.8943], ["H", 0.4482, 0.7724, 0.8635], ["H", 0.6097, 0.1685, 0.8625], ["H", 0.4996, 0.412, 0.9075]]}, "definitions": "The barrier for holes is the channel's valence edge less the insulator's, and that for electrons is the insulator's conduction edge less the channel's. By our own rule, the glass's valence edge passes over one filled level for every 20 anions, which in oxides usually puts it 0.2 to 0.7 eV under the highest, and with nitrogen can put it further. Its conduction edge passes over up to as many empty levels that are spread over fewer than ten atoms.", "run_times": ["r²SCAN and HSE06 on the channel in our DFT code, 2 runs (3 to 12 atoms): 10 to 58 s each on 16 vCPUs (AMD EPYC).", "melt, quench and vibrations of the glass with PET-MAD, 6 runs (116 atoms): 1,143 to 2,749 s each on 4 vCPUs (AMD EPYC, Intel Xeon).", "r²SCAN relaxation of the glass in our DFT code, 6 runs (116 atoms): 215 to 746 s each on 16 vCPUs (AMD EPYC, Intel Xeon).", "levels of the glass in our DFT code, once with HSE06 and twice with dielectric-dependent PBE0, 6 runs (116 atoms): 225 to 488 s each on 16 vCPUs (AMD EPYC, Intel Xeon).", "melt and quench of the film with PET-MAD, 16 runs (145 atoms): 2,550 to 3,404 s each on 4 vCPUs (AMD EPYC).", "relaxation of the sheet on the film with PET-MAD and D3, 16 runs (181 atoms): 403 to 692 s each on 4 vCPUs (AMD EPYC).", "r²SCAN+rVV10 relaxation of the stack in our DFT code, 16 runs (181 atoms): 81 to 337 s each on 16 vCPUs (AMD EPYC, Intel Xeon)."]}